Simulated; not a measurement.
{"formula": "Ca2MgAu7", "space_group": "P-4m2", "property": "Mössbauer parameters", "of": {"nucleus": "197Au"}, "method": {"name": "r²SCAN", "program": "dft", "known_error": "Those of linear gold(I) were 11 to 38% too small, and those of square-planar gold(III) up to 1.9 mm/s off, most of all where the measured one is near zero."}, "notes": ["Spin–orbit coupling is left out, which can move the gradients at and beside Au. In our tests it moved some heavy elements' by next to nothing, and Bi's in Bi₂Se₃ by over half.", "The line was fitted to shifts from −1.47 to +2.45 mm/s, so one outside that range may be further off."], "structure": {"cell": {"a": 3.972, "c": 13.448}, "sites": [["Ca", "2g", 0, 0.5, 0.2568], ["Mg", "1a", 0, 0, 0], ["Au", "1b", 0.5, 0.5, 0], ["Au", "1c", 0.5, 0.5, 0.5], ["Au", "1d", 0, 0, 0.5], ["Au", "2g", 0, 0.5, 0.6512], ["Au", "2g", 0, 0.5, 0.8516]], "relaxed_in": "r²SCAN", "starting_structure": "a calculated one from the Alexandria database"}, "values": {"sites": {"Au1": {"isomer_shift_mm_per_s": null, "quadrupole_splitting_mm_per_s": -1.0, "Vzz_1e21_V_per_m2": -9.44, "asymmetry": 0, "Vzz_axis": "along c"}, "Au2": {"isomer_shift_mm_per_s": null, "quadrupole_splitting_mm_per_s": 1.29, "Vzz_1e21_V_per_m2": 12.2, "asymmetry": 0, "Vzz_axis": "along c"}, "Au3": {"isomer_shift_mm_per_s": null, "quadrupole_splitting_mm_per_s": 1.33, "Vzz_1e21_V_per_m2": 12.5, "asymmetry": 0, "Vzz_axis": "along c"}, "Au4": {"isomer_shift_mm_per_s": null, "quadrupole_splitting_mm_per_s": -3.31, "Vzz_1e21_V_per_m2": -31.2, "asymmetry": 0.08, "Vzz_axis": "along c (towards a neighbouring Au)"}, "Au5": {"isomer_shift_mm_per_s": null, "quadrupole_splitting_mm_per_s": -4.04, "Vzz_1e21_V_per_m2": -35.2, "asymmetry": 0.71, "Vzz_axis": "along c (towards a neighbouring Au)"}}}, "ground_state": {"method": "r²SCAN", "program": "dft", "energy_above_hull_meV_per_atom": 66, "magnetic_order": "none"}, "notes_on_the_results": {"notes": ["The parameters are for atoms at rest. Velocities are for the γ ray of 77.3 keV. The splitting has the sign of eQVzz, for the ground level's tabulated quadrupole moment Q of +547 mb (Stone, IAEA, INDC(NDS)-0833, 2021). A site's number counts its element's sites in the structure's order.", "At Au1 the isomer shift comes out as +3.31 mm/s.", "At Au2 the isomer shift comes out as +1.08 mm/s.", "At Au3 the isomer shift comes out as +1.07 mm/s.", "At Au4 the isomer shift comes out as +4.43 mm/s.", "At Au5 the isomer shift comes out as +4.54 mm/s.", "By Löwdin's projections in the DFT code, Au3's d orbitals hold 9.76 electrons, and dxy + dx²−y² − (dxz + dyz)/2 − dz² is −0.02, with z along the axis of Vzz; Au4's d orbitals hold 9.73 electrons, and dxy + dx²−y² − (dxz + dyz)/2 − dz² is +0.03, with z along the axis of Vzz; Au5's d orbitals hold 9.76 electrons, and dxy + dx²−y² − (dxz + dyz)/2 − dz² is +0.03, with z along the axis of Vzz. These counts move charge from anions to cations, so they compare only between sites with like neighbours, and to about 0.03 electron. A positive imbalance makes Vzz more positive, but uneven p orbitals, which aren't counted, often outweigh it.", "The isomer shift is against a source in Pt, from the density at the nucleus by a straight line that is fitted to the measured shifts of 12 sites. It misses those by nearly a fifth of their range, so the shift isn't given as a value."]}, "run_times": {"this_property": ["r²SCAN single point with electric field gradients (10 atoms, 1,800 k-points): 4.8 min on 4 vCPUs (Intel Xeon).", "r²SCAN single point with electric field gradients on a coarser k-mesh as a check (10 atoms, 864 k-points): 60 s on 4 vCPUs (Intel Xeon).", "r²SCAN single point (10 atoms, 486 k-points): 49 s on 4 vCPUs (AMD EPYC).", "Together these used 26 vCPU-minutes."]}}